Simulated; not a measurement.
{"formula": "SrBiCuS3", "space_group": "Cmcm", "property": "elastic stiffness", "method": {"name": "r²SCAN, from the stresses under strains of about 1% with the atoms relaxed, at 0 K", "program": "dft", "known_error": "In our tests of r²SCAN on semiconductors and insulators without moments, the bulk modulus was typically 6% from the measured one (167 crystals), and the shear modulus 4%, mostly too high (57)."}, "notes": ["The constants are the independent ones, in Voigt's notation, with x along a and y in the plane of a and b.", "The values leave out spin–orbit coupling.", "The remaining notes are on the crystal's structure and ground state.", "r²SCAN puts Cu's and Ag's filled d levels too high, so such a compound's gap is typically 0.6 to 1.1 eV too narrow, and can close.", "With spin–orbit coupling a gap in r²SCAN is usually too narrow, so it needn't be nearer the real one than the gap without."], "caution": "The crystal's structure or ground state is in some doubt; see the notes after the results.", "structure": {"cell": {"a": 3.994, "b": 13.014, "c": 10.488}, "sites": [["Sr", "4c", 0, 0.2515, 0.25], ["Bi", "4a", 0, 0, 0], ["Cu", "4c", 0, 0.531, 0.25], ["S", "4c", 0, 0.9242, 0.25], ["S", "8f", 0, 0.3587, 0.5719]], "relaxed_in": "r²SCAN", "starting_structure": "a calculated one, made by putting other elements into a structure from the Materials Project or the Crystallography Open Database and relaxing it with the learned potential PET-OMat"}, "values": {"bulk_modulus_GPa": null, "shear_modulus_GPa": null, "young_modulus_GPa": null, "poisson_ratio": null, "elastically_stable": false, "elastic_constants_GPa": {"C11": 120, "C12": 39.2, "C13": 27.5, "C22": 78.3, "C23": 34.3, "C33": 104, "C44": -6.0, "C55": 26.1, "C66": 43.1}, "density_g_per_cm3": 5.56}, "ground_state": {"method": "r²SCAN", "program": "dft", "energy_above_hull_meV_per_atom": 17, "magnetic_order": "none"}, "notes_on_the_results": {"notes": ["The crystal is mechanically unstable, and has no moduli: the strain ε₄ lowers its energy.", "The remaining notes are on the crystal's structure and ground state.", "The crystal lies 17 meV per atom above another structure of this formula, one built by analogy with a form of SrLaCuS₃, in space group Pnma."]}, "run_times": {"this_property": ["r²SCAN relaxation in a fixed cell for the elastic constants, 7 runs (12 atoms, 80 k-points): from 17 s (1 step) to 58 s (6 steps) on 4 vCPUs, summing to 3.7 min."]}}